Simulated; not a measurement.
{"formula": "Sr6GaRu2O12", "space_group": "C2/m", "property": "lattice thermal conductivity", "of": {"temperature_K": 600}, "method": {"name": "the phonons' Boltzmann equation with three-phonon, four-phonon and isotope scattering but none by electrons or spins, and wave-like tunnelling between branches, on forces from r²SCAN", "program": "The DFT code, phono3py 4.13 and FourPhonon 1.3, with our own scripts for the force constants", "known_error": "In our test on six metals, against the lattice's part in published calculations that have the electrons' scattering, three came within 15% and three were about 2 to 4 times too high, and four carbides and nitrides that we checked for their high values were 4 to 9 times too high."}, "notes": ["The crystal is taken as perfectly ordered, and any mixing of its elements on one kind of site, as in a solid solution, would usually lower the conductivity, and greatly if their masses differ widely.", "The conductivity is a mean over directions, for the perfect lattice as it is at 0 K, whether or not that survives to this temperature.", "The force constants were fitted to the forces in 70 randomly displaced supercells, without the long-range forces of Born charges, which need a gap.", "The forces are those of the ferromagnetic state that was calculated, at 0 K. Heat that the spins carry is left out, and so is their scattering of phonons. That scattering would lower the lattice's part, above all where the spins are disordered.", "In r²SCAN the crystal has no gap, or one of under 0.1 eV. Heat that electrons carry, which is most of a good metal's, is left out, and so is their scattering of phonons. In our test, InAs, InSb and black phosphorus, whose calculated gaps are under 0.1 eV, came within 13% of their measured conductivities. Cu, TiC and θ-TaN came within 15% of the lattice's part in published calculations that have that scattering, but W was 4 times as high. Al was about 2 to 3.5 times as high as published even without it. TiN, HfN, TaC and NbC, which were checked for their high values, were 4 to 9 times as high as published lattice parts.", "The strongest bonds set the cubic forces' share, which says little of a loosely held atom.", "The carriers' medians are weighted by the heat that each mode carries, and that of the free path needn't be the product of the other two. These medians follow whichever modes still carry the heat, so more scattering can raise them.", "Branches are counted from the lowest at each wavevector.", "The phonons' mesh has 294 wavevectors, and a listed mode's share of the heat is that of all its equivalent wavevectors together. The modes nearest Γ also stand for the longer waves that the mesh misses, so their shares, and those of the lowest frequencies, depend on the mesh. The four-phonon rates are sampled at random, so the lifetime and share of a mode that is scattered mostly that way can be far off.", "Tunnelling between branches is in the conductivity, and is left out of the shares of the heat and of the medians.", "This cell is nearly made up of copies of a smaller one, whose branches it folds together, so tunnelling's share isn't settled. In our test, on structures that a learned potential relaxed and with its forces, practically pure MgO, Si and AlN in cells of 16 to 64 atoms got 11 to 25% less conductivity than in their own cells, and up to 22% of it counted as tunnelling, against under 1%.", "An element's sites are numbered in the order in which the structure lists them.", "The heat capacity and the diffusivity too are the vibrations' alone.", "The supercells' electrons are smeared by 0.2 eV, which weakens any anomaly that comes from the Fermi surface.", "Wavevectors q are in the reciprocal axes of the conventional cell.", "The remaining notes are on the crystal's structure and ground state.", "Without a U, r²SCAN can turn an insulating oxide or halide with moments into a metal.", "r²SCAN can give a metal moments that are too large, or that the real one lacks, and can choose the wrong order."], "caution": "Some of these results are doubtful; see the notes after them.", "values": {"conductivity_W_per_m_K": 1.9, "conductivity_by_axis_W_per_m_K": {"a": 1.9, "b": 2.0, "c": 1.9}, "principal_conductivities_W_per_m_K": [1.8, 2.0, 2.0], "isotopically_pure_conductivity_W_per_m_K": 1.9, "conductivity_in_100_nm_grains_W_per_m_K": 1.7, "conductivity_by_axis_within_one_100_nm_grain_W_per_m_K": {"a": 1.7, "b": 1.8, "c": 1.6}, "frequency_below_which_heat_is_carried_in_100_nm_grains_cm-1": {"50%": 67, "90%": 248}, "percent_of_heat_by_the_lowest_three_branches_in_100_nm_grains": 66, "lattice_thermal_diffusivity_mm2_per_s": 0.67, "isochoric_heat_capacity_MJ_per_m3_K": 2.88, "heat_carriers": {"median_free_path_nm": 12, "median_speed_km_per_s": 3.1, "median_lifetime_ps": 4.0, "percent_of_heat_capacity_that_carries_half_the_heat": 0.5}, "frequency_below_which_heat_is_carried_cm-1": {"50%": 58, "90%": 224}, "percent_of_heat_by_frequency_cm-1": {"0 to 50": 41, "50 to 100": 34, "100 to 150": 7, "150 to 200": 6, "200 to 250": 4, "250 to 300": 1, "300 to 350": 2, "350 to 400": 1, "over 400": 4}, "percent_of_heat_by_branch": {"1": 27, "2": 25, "3": 20, "4": 1, "5": 2, "6": 1, "7 to 63": 24}, "modes_that_carry_the_most_heat": [{"branch": 3, "at": "q = (1/3, 0, −1/7)", "equivalent_wavevectors": 2, "frequency_cm-1": 50, "speed_km_per_s": 5.9, "lifetime_ps": 8.4, "percent_of_heat": 3.6}, {"branch": 3, "at": "q = (0, 0, 1/7)", "equivalent_wavevectors": 2, "frequency_cm-1": 50, "speed_km_per_s": 6.3, "lifetime_ps": 7.0, "percent_of_heat": 3.4}, {"branch": 3, "at": "q = (1/3, 0, 0)", "equivalent_wavevectors": 2, "frequency_cm-1": 44, "speed_km_per_s": 5.8, "lifetime_ps": 8.2, "percent_of_heat": 3.2}, {"branch": 1, "at": "q = (0, 0, 1/7)", "equivalent_wavevectors": 2, "frequency_cm-1": 25, "speed_km_per_s": 3.1, "lifetime_ps": 25, "percent_of_heat": 3.0}, {"branch": 3, "at": "q = (0, 1/7, 1/7)", "equivalent_wavevectors": 4, "frequency_cm-1": 69, "speed_km_per_s": 5.6, "lifetime_ps": 4.0, "percent_of_heat": 3.0}, {"branch": 3, "at": "q = (0, 1/7, 0)", "equivalent_wavevectors": 2, "frequency_cm-1": 50, "speed_km_per_s": 5.5, "lifetime_ps": 6.3, "percent_of_heat": 2.9}, {"branch": 2, "at": "q = (0, 0, 1/7)", "equivalent_wavevectors": 2, "frequency_cm-1": 26, "speed_km_per_s": 3.2, "lifetime_ps": 23, "percent_of_heat": 2.9}, {"branch": 1, "at": "q = (0, 1/7, 0)", "equivalent_wavevectors": 2, "frequency_cm-1": 28, "speed_km_per_s": 3.2, "lifetime_ps": 14, "percent_of_heat": 2.3}], "heat_capacity_weighted_anharmonic_linewidth_percent_of_frequency": 7.5, "cubic_forces_at_classical_thermal_displacements_percent_of_harmonic": 23, "four_phonon_percent_of_heat_carrying_phonons_scattering": 19, "tunnelling_percent_of_conductivity": null}, "structure": {"cell": {"a": 16.645, "b": 5.549, "c": 6.812, "beta": 114}, "sites": [["Sr", "4i", 0.1154, 0, 0.7093], ["Sr", "4i", 0.2109, 0, 0.2858], ["Sr", "4i", 0.4523, 0, 0.7158], ["Ga", "2a", 0, 0, 0], ["Ru", "4i", 0.3337, 0, 0.0006], ["O", "4e", 0.25, 0.25, 0], ["O", "4i", 0.0529, 0, 0.3166], ["O", "4i", 0.2794, 0, 0.681], ["O", "4i", 0.3857, 0, 0.3191], ["O", "8j", 0.0839, 0.2528, -0.0003]], "relaxed_in": "r²SCAN", "starting_structure": "a guess, made by putting other elements into another crystal's structure, and relaxing or resizing it with learned potentials"}, "ground_state": {"method": "r²SCAN", "program": "dft", "energy_above_hull_meV_per_atom": 1, "magnetic_order": "ferromagnetic", "kind_of_order_is_decided_in_this_method": false}, "notes_on_the_results": {"notes": ["The direction of the lowest principal value lies 33° from the normal to b and c.", "The conductivity would be 24% higher without four-phonon scattering, and unchanged in the relaxation-time approximation.", "Our own correction for the longest sound waves, which phono3py's mesh samples poorly, gives 12% of the conductivity.", "The grains' walls are taken to scatter every phonon. The conductivity in grains includes 0.60 W/(m K) of tunnelling, which was calculated again with the walls' scattering added to the modes' widths. The values by axis within one grain include tunnelling.", "Tunnelling isn't calculated again for the mean values without four-phonon scattering and with one isotope of each element, but is held at 0.60 W/(m K).", "By the fitted force constants, the lowest optical mode at Γ is 86 cm⁻¹, with 53% of its kinetic energy on Sr (29% on Sr2 and 22% on Sr1) and 37% on O (11% on O1 and 10% on O4); and the lowest mode of the waves that double the cell, at the zone-boundary point q = (1, 0, 0), is 65 cm⁻¹, moving the atoms mostly along c, with 55% of its kinetic energy on Sr (37% on Sr2), 25% on Ru and 20% on O. A mode can be low because its atoms are heavy, so these shares needn't show which atom is held most loosely.", "At 600 K its phonons are strongly damped. Heat then also shifts their frequencies, which is left out, and can change the value by a third or more.", "A separate calculation of its harmonic spectrum, by frozen waves, found no imaginary mode at its own wavevectors.", "The remaining notes are on the crystal's structure and ground state.", "The magnetic order is undecided, since the lowest states are too close to rank with confidence.", "The ground state leaves out spin–orbit coupling, which is strong on Ru, and can change or remove the moments, and with them the order and any gap."]}, "run_times": {"this_property": ["Drawing of randomly displaced supercells: 2 s on 4 vCPUs (AMD EPYC).", "r²SCAN single point, 74 runs (spin-polarised): from 38 s (63 atoms, 18 k-points) to 5.5 min (105 atoms, 18 k-points) on 16 vCPUs, summing to 2.4 h.", "phono3py and FourPhonon, phonon Boltzmann transport with three-phonon scattering and randomly sampled four-phonon processes, after a fit of force constants to given forces (21 atoms, 294 three-phonon q-points): 5.9 min on 16 vCPUs (AMD EPYC).", "Together these used 40 vCPU-hours."]}}